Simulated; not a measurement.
{"formula": "Ga3AlSb4", "space_group": "P-43m", "property": "point defect", "of": {"defect": "Cr on Ga's site"}, "method": {"name": "r²SCAN+rVV10 supercell at one k-point, searched from several starting structures in PBEsol, corrected for its size, and set against HSE06's band edges", "program": "VASP 6.6.1, with our DFT code for the band edges and the permittivity, and pydefect 0.10.1 for the correction", "known_error": "Twenty-nine levels of Ti to Cu, nearly all in tetrahedral semiconductors, were 0.2 eV from measured ones on average, but both in gaps of over 3.5 eV were 0.8 too high; formation energies were 0.5 eV off for Schottky and Frenkel pairs, nearly all in halides, and a like calculation of neutral oxygen vacancies was 0.8 eV off."}, "notes": ["Charges from +3 to −3 were calculated, in a supercell of 48 atoms whose images lie 10.6 Å apart. There, at one mean-value k-point, away from Γ, VASP relaxed 34 defect structures with PBEsol, and then, with r²SCAN+rVV10, the best at each charge that the defect held. A relaxation stops, often at its first step in the second functional, once it is predicted to gain under 4 meV more in the first or 8 meV in the second, and that gain is counted. One that runs out of steps may have up to 50 meV left. The size correction (after Kumagai and Oba) uses a static permittivity of 14.8.", "The remaining notes are on the crystal's structure and ground state.", "Without spin–orbit coupling, a narrow gap in r²SCAN+rVV10 of a compound of Sb, Te, Hg or Tl can be too wide as well as too narrow.", "With spin–orbit coupling a gap in r²SCAN+rVV10 is usually too narrow, so it needn't be nearer the real one than the gap without."], "caution": "Some of these results are doubtful; see the notes after them.", "structure": {"cell": {"a": 6.119}, "sites": [["Ga", "3c", 0, 0.5, 0.5], ["Al", "1a", 0, 0, 0], ["Sb", "4e", 0.2507, 0.2507, 0.2507]], "relaxed_in": "r²SCAN+rVV10", "starting_structure": "an ordered model of a disordered alloy, made by putting other elements into a structure from the Materials Project or the Crystallography Open Database and relaxing it with the learned potential PET-OMat"}, "values": {"host_band_gap_eV": 1.06, "stable_charges": [0, -1, -2], "transition_levels": [{"charges": "0/-1", "above_valence_band_eV": 0.33, "below_conduction_band_eV": 0.73}, {"charges": "-1/-2", "above_valence_band_eV": 0.86, "below_conduction_band_eV": 0.2}], "formation_energy_with_fermi_level_at_valence_band_top_eV": {"+1": 1.87, "0": 1.71, "-1": 2.04, "-2": 2.9}, "formation_energy_with_fermi_level_in_mid_gap_eV": 1.51, "growth_for_these_energies": {"favours_the_defect": "most", "chemical_potentials_from_elements_at_0_K_eV": {"Cr": -0.13, "Ga": -0.25}, "in_equilibrium_with": ["solid AlSb from the Materials Project", "solid CrSb from the Materials Project"]}, "unpaired_electrons": {"0": 3, "-1": 4, "-2": 5}, "capture_of_a_carrier": {"charge_before": 0, "captures": "electron", "zero_phonon_line_eV": 0.73, "relaxation_energy_eV": 0.11, "mean_phonon_energy_meV": 18, "huang_rhys_factor": 6.1, "classical_barrier_to_nonradiative_capture_eV": 0.89, "emission_peak_if_radiative_eV": 0.62, "emission_width_at_300_K_eV": 0.18}}, "ground_state": {"method": "r²SCAN+rVV10", "program": "our DFT code", "energy_above_hull_meV_per_atom": 2, "magnetic_order": "none"}, "notes_on_the_results": {"notes": ["Aligned by the mean electrostatic potential, HSE06's valence-band top lies 0.15 eV below r²SCAN+rVV10's, and its conduction-band bottom 0.20 eV above r²SCAN+rVV10's, whose gap is 0.71 eV with the supercell's settings. These values leave out spin–orbit coupling, which narrows the ground state's gap by 0.22 eV. Unless it is said below, a deep level stays put while those edges move, so its depth changes by that edge's shift.", "No positive state was found to be stable in the gap (though the crossing (+1/0) lies only 0.16 eV inside the valence band).", "At a charge of 0, with three unpaired electrons and 85% of the atoms' spin on one Cr, it has 4 Sb at 2.66 Å, where Ga had 4 Sb at 2.65 Å. At a charge of −1, with four unpaired electrons and 89% of the atoms' spin on one Cr, it has 4 Sb at 2.67 Å, where Ga had 4 Sb at 2.65 Å. At a charge of −2, with five unpaired electrons and 88% of the atoms' spin on one Cr, it has 4 Sb at 2.66 Å, where Ga had 4 Sb at 2.65 Å.", "These energies put the crystal 2 meV per atom above its competing phases of other formulas, which is within the functional's error, so it is taken as level with them, which narrows the chemical potentials' range or fixes them.", "At a charge of 0 the defect can capture an electron from the conduction-band bottom, which frees 0.73 eV. The atoms then move, by 3.3 amu^½ Å in mass-weighted distance, and give 0.11 eV to phonons, so the emission peaks at 0.62 eV. By the forces that set off that motion, the phonons' mean energy is 18 meV, and so the Huang–Rhys factor is 6.1. That makes the band 0.10 eV wide at half its height in the cold, and 0.18 eV at 300 K. The two states' parabolas cross 0.89 eV up, which is the classical barrier to capture without light. Any error in HSE06's gap passes into these energies. Stiff modes rule the phonons' mean energy, so the Huang–Rhys factor is a lower bound. This isn't the light of a transition within Cr's own d or f shells, which wasn't calculated. In our tests in GaN, this method's emission peaks were 0.15 to 0.9 eV too low.", "Where Cr has a partly filled d or f shell, its levels are less sure, since r²SCAN misplaces such a shell. That near the conduction-band bottom, and at so high a charge, (−1/−2) may not lie in the gap at all, given the error of the correction for the cell's size.", "With the Fermi level at the valence-band top, the formation energy is 4.87 eV at a charge of +3 and 6.85 eV at −3. By these runs those charges are never stable, and in a larger cell the defect may not keep them.", "The level (−1/−2) lies inside r²SCAN's own conduction band, and would leave the gap if it moved with that edge to HSE06's. Only the nearest neighbours are listed, so longer bonds may be left out."]}, "run_times": {"this_property": ["Our DFT code, r²SCAN single point, 2 runs (8 atoms): 6 s (54 k-points) and 10 s (256 k-points) on 4 vCPUs (AMD EPYC).", "Our DFT code, r²SCAN single point with band energies, 3 runs (8 atoms, 5×5×5 k-mesh): from 6 s (bands at 4 k-points) to 12 s (bands at 36 k-points) on 4 vCPUs (AMD EPYC), summing to 27 s.", "Our DFT code, HSE06 single point with band energies (8 atoms, 5×5×5 k-mesh, bands at 2 k-points): 44 s on 16 vCPUs (AMD EPYC).", "Our DFT code, r²SCAN DFPT Γ-point phonons, permittivity and Born charges with their ground state (8 atoms, 256 k-points, 256-point k-mesh for the density and further k-points of its own for the field's response): 49 s on 16 vCPUs (AMD EPYC).", "pydefect, finite-size charge corrections, 37 runs: 2 to 4 s each on 4 vCPUs, summing to 80 s.", "Its runs, timed or not, include those on the perfect crystal, and any on an element, but not those behind its hull of competing phases."]}}